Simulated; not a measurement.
{"material": "amorphous B₄₅Si₃₂P₂₃ oxide", "nominal_atomic_percent": {"B": 15.57, "O": 65.4, "P": 7.96, "Si": 11.07}, "how_its_cells_were_made": "The learned potential PET-MAD-S 1.6 cooled 6 melts of about 100 atoms (starting temperature 3900 to 4500 K) at 110 to 120 K/ps, with its pressure corrected to DFT's, to 45% of their starting temperature, and then to 300 K in a few ps. VASP, in r²SCAN+rVV10 without spin, then relaxed each glass's atoms and volume at 0 K. Springs kept the hot anions from pairing. So fast a quench leaves more disorder than a real glass has, and the composition may really crystallise or unmix.", "cell": "Number 2 of 6. One cell's values scatter about the glass's.", "atoms_in_the_cell": {"B": 16, "O": 66, "P": 8, "Si": 11}, "structure": {"method": "A learned potential's quench, last relaxed in r²SCAN+rVV10 by our DFT code.", "cubic_cell_side_angstrom": 11.249, "positions_angstrom": {"B": [[4.11, 1.8, 3.03], [3.1, 5.38, 5.65], [10.6, 1.79, 7.92], [3.35, 1.97, 7.83], [0.52, 8.66, 2.19], [7.48, 8.49, 3.94], [2.47, 2.97, 5.87], [4.15, 9.6, 6.32], [4.14, 9.88, 10.49], [4.06, 0.43, 5.03], [7.39, 4.34, 5.39], [5.79, 7.23, 0.46], [6.26, 6.35, 4.17], [1.28, 6.27, 7.11], [4.47, 7.22, 6.58], [2.22, 2.13, 1.49]], "O": [[8.7, 7.97, 3.58], [6.37, 7.71, 4.07], [9.32, 10.98, 5.3], [10.04, 5.53, 3.6], [10.33, 4.32, 5.81], [0.57, 4.17, 10.15], [1.76, 8.68, 1.68], [4.88, 8.95, 9.8], [9.59, 8.67, 7.54], [3.84, 8.31, 6.02], [3.47, 9.59, 0.36], [10.61, 3.08, 3.63], [3.49, 0.95, 3.89], [7.09, 7.43, 0.11], [7.29, 9.84, 4.09], [10.31, 7.31, 5.44], [9.05, 10.59, 9.28], [8.38, 3.8, 4.36], [6.45, 0.67, 9.71], [6.3, 3.28, 5.33], [5.35, 5.73, 3.28], [4.36, 6.02, 5.97], [4.58, 2.28, 10.46], [3.58, 10.55, 5.52], [10.45, 1.38, 9.33], [3.53, 2.28, 1.93], [5.25, 6.0, 11.19], [3.65, 5.07, 1.69], [1.65, 2.91, 4.79], [10.03, 4.76, 8.36], [1.24, 5.2, 7.98], [9.07, 8.04, 10.05], [2.83, 1.82, 6.58], [0.34, 2.93, 7.89], [0.3, 0.65, 4.47], [3.37, 7.31, 2.79], [5.03, 7.99, 1.22], [9.39, 6.96, 1.07], [5.24, 7.37, 7.71], [3.13, 4.08, 6.22], [9.35, 2.33, 7.4], [5.43, 2.2, 3.26], [2.05, 2.31, 0.16], [1.19, 1.89, 2.33], [11.09, 0.72, 7.1], [4.56, 1.38, 8.12], [8.97, 0.01, 2.61], [7.89, 4.4, 6.71], [9.9, 0.24, 0.18], [7.18, 8.96, 8.48], [5.0, 9.94, 7.33], [0.26, 10.31, 9.83], [10.92, 9.69, 1.88], [7.46, 1.24, 4.31], [1.97, 6.19, 5.97], [2.92, 6.9, 0.17], [0.64, 7.43, 7.47], [0.11, 7.69, 3.06], [5.29, 0.98, 5.44], [3.04, 5.17, 4.08], [0.21, 9.65, 5.94], [8.49, 9.34, 0.85], [7.03, 5.64, 4.96], [3.34, 4.55, 10.55], [4.01, 11.19, 10.03], [2.69, 2.66, 8.8]], "P": [[10.37, 11.22, 9.92], [0.26, 4.24, 8.73], [6.16, 1.96, 4.62], [8.59, 7.87, 0.28], [3.84, 5.9, 3.06], [5.05, 1.03, 9.59], [3.78, 5.65, 0.23], [9.84, 4.2, 4.35]], "Si": [[10.85, 8.3, 6.61], [10.88, 11.16, 5.76], [10.08, 7.17, 3.86], [0.68, 2.07, 3.84], [9.33, 3.9, 7.14], [3.27, 8.21, 1.25], [5.61, 8.82, 8.35], [9.61, 10.44, 1.37], [8.74, 9.08, 8.82], [8.31, 11.09, 4.07], [3.07, 2.92, 10.33]]}}, "density": {"method": "The volume that VASP's r²SCAN+rVV10 gave after the learned potential's quench.", "known_error": "It was 4% from the measured density (root mean square) in 45 oxide glasses and dense films.", "g_per_cm3": 2.08}, "thermal_conductivity": {"method": "Calculated by the harmonic theory of Allen and Feldman, in r²SCAN+rVV10 without spin, by our plane-wave PAW DFT code. That relaxed the cell's atoms again at its volume, to 0.003 eV/Å, and found its force constants by perturbation theory, at 500 eV and Γ. They were interpolated to 4×4×4 wavevectors, with the long-ranged forces of the Born charges. A mode's diffusivity sums its couplings to the others by the heat flux, and we gave that sum's delta function a Gaussian's standard deviation of 1.8 meV, which is four spacings of the lower half of the modes. The modes have Bose–Einstein statistics, and the structure is frozen at every temperature. Anharmonicity, the long free paths of sound waves, any electrons' heat and a film's interfaces are left out.", "known_error": "It usually reads low, and it failed its check on films. For about 55 bulk oxide glasses at room temperature, it gave a median 0.8 of the measured value, and 0.65 to 1.1 for eight in ten. About a quarter of those were measured as diffusivities, which we multiplied by our own heat capacities. For 19 oxide and nitride films the median was 0.8 too, but that range was 0.5 to 1.6, and it predicted the changes between one laboratory's films no better than assuming none. In–Zn and In–Ga–Zn oxides read 0.45 to 0.75, and no oxide of Hf or Zr could be checked. Other temperatures are nearly unchecked, and the cold values can be much lower still, as Si₃N₄'s was at 100 K.", "at_300_k_w_per_m_k": 0.671, "along_x_y_and_z_at_300_k_w_per_m_k": [0.588, 0.771, 0.654], "by_temperature_w_per_m_k": {"100 K": 0.34, "150 K": 0.459, "200 K": 0.548, "250 K": 0.617, "300 K": 0.671, "400 K": 0.751, "500 K": 0.805, "600 K": 0.842}}, "dielectric_response": {"method": "Perturbation theory in r²SCAN+rVV10 by our DFT code, on a shifted 2×2×2 mesh, with the ions' part from the harmonic modes at Γ. One soft mode can dominate that part in a cell.", "known_error": "These weren't themselves checked against measurements. In 356 oxide cells both constants were a median 2% above those of a method in VASP, whose static constant erred by about 25% against measured oxides. That one was 1.6 to 1.8 times too high for five of nine films with much La or Zr, and only 0.4 to 0.6 of the four highest measured constants, those of Nb₂O₅, SrTa₂O₆, LaLuO₃ and a bismuth borate.", "electronic_dielectric_constant": 2.14, "static_dielectric_constant": 3.91, "mean_born_charges_e": {"B": 2.32, "O": -1.53, "P": 3.42, "Si": 3.35}}, "run_times": ["r²SCAN+rVV10 relaxation, perturbation theory with a field and Allen–Feldman sums in our DFT code (101 atoms): 434 s on 16 vCPUs (AMD EPYC)."]}